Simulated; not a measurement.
{"formula": "Zr2TiGa2", "space_group": "P4/mbm", "property": "altermagnetism and spin splitting", "method": {"name": "r²SCAN", "program": "dft", "known_error": "Its classing of a given order agreed with a second analysis for all 137 antiferromagnets in our tests, so it is as sure as the calculated order and structure."}, "notes": ["In the calculated order, spins are opposed in all of the Ti–Ti pairs at 3.78 Å and in none at 5.01 Å. The real crystal's pattern can be another.", "The remaining notes are on the crystal's structure and ground state.", "r²SCAN can give a metal moments that are too large, or that the real one lacks, and can choose the wrong order."], "structure": {"cell": {"a": 7.088, "c": 3.784}, "sites": [["Zr", "4g", 0.1769, 0.6769, 0], ["Ti", "2b", 0, 0, 0.5], ["Ga", "4h", 0.3755, 0.8755, 0.5]], "relaxed_in": "r²SCAN", "starting_structure": "a calculated one from the Alexandria database"}, "values": {"is_altermagnet": false, "largest_spin_moment_within_a_sphere_μB": 1.27, "best_other_order_less_best_altermagnet_meV_per_magnetic_atom": -90}, "ground_state": {"method": "r²SCAN", "program": "dft", "energy_above_hull_meV_per_atom": 4, "magnetic_order": "antiferromagnetic"}, "notes_on_the_results": {"notes": ["It isn't an altermagnet, since a translation takes one spin's atoms to the other's, which makes the two spins' bands the same at every k-point. Of the orders that were searched, the best altermagnet lies 90 meV per Ti higher. That compares the best order of each sort on the structure and k-points of the search's rougher runs, and so leaves out what each gains by relaxing."]}}